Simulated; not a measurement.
{"formula": "Ge", "space_group": "Fd-3m", "property": "a dopant's or impurity's charge states, levels and formation energy", "of": {"defect": "Ta on Ge's site"}, "series": ["Guests on Ge's site in Ge (Fd-3m)", "Ta on Ge's site in different crystals"], "results": {"r²SCAN": {"method": {"name": "r²SCAN supercell at one k-point, searched from several starting structures in PBEsol, with more supplied afterwards, corrected for its size, and set against HSE06's band edges, with the energies of the states that are stable or nearly so from a larger supercell of 128 atoms at four k-points", "program": "VASP 6.6.1 for the supercells and the alignment of the band edges, and our DFT code for the host's permittivities, gap in HSE06 and competing phases, with our own scripts for the search, the relaxations and the size correction", "known_error": "As it's run here, against 33 measured levels of 4d and 5d metals on a site (21 in Si or Ge), this method was 0.18 eV off on average, or 14% of the gap (35% at worst), and mostly too high, where guessing mid-gap is 26% off. Any that it didn't find in the gap (5) count as at its edge. That passed our mark. For impurities of all sorts it missed our pass mark in Ge, since it lacked over a fifth of the levels and it often mistook the change from one guest to another: 29 levels were 24% of the gap off on average, and mostly too high. The tests of the method as it's run here weren't blind: the calculation, and our rules for which values count, were refined after results on those cases had been seen, though nothing was fitted to them. Formation energies were checked only for 8 interstitial 3d metals in Si, and were 0.43 eV (16%) from measured ones on average, and mostly too low.", "formation_energies": "They are VASP's, all lowered by 0.03 eV, which is our DFT code's difference from it on single points at a charge of −1, each with its own elements. That is because VASP's PAW files here are lighter."}, "values": {"host_band_gap_in_HSE06_eV": 0.76, "stable_charges": [0, -1], "further_charges_may_be_stable": true, "transition_levels": [{"charges": "0/-1", "above_valence_band_eV": 0.31, "below_conduction_band_eV": 0.45}], "formation_energy_with_fermi_level_at_valence_band_top_eV": {"+1": 3.76, "0": 3.71, "-1": 4.02, "-2": 5.71}, "formation_energy_with_fermi_level_in_mid_gap_eV": 3.64, "growth_for_these_energies": {"favours_the_defect": "most", "chemical_potentials_from_elements_at_0_K_eV": {"Ta": -0.67, "Ge": 0.0}, "in_equilibrium_with": ["solid Ta₅Ge₃ from our own calculations"]}, "unpaired_electrons": {"0": 1, "-1": 2}, "capture_of_a_carrier": {"check_of_the_relaxation_energy": {"method": "r²SCAN in VASP, on its own structures, corrected for each cell's size", "in_the_first_supercell_at_one_k_point_eV": 0.12, "in_128_atoms_with_four_k_points_eV": 0.05, "note": "If the defect's level is nearly degenerate, those four can hide a real Jahn–Teller distortion, and that cell's value may itself be too low."}, "doubt": "In r²SCAN a larger supercell with four k-points makes the relaxation energy 58% lower. If the defect's level is nearly degenerate, those four can hide a real Jahn–Teller distortion, and that cell's value may itself be too low. Neither cell's value is known to be right. This capture's own is the first cell's, so it and the distance, Huang–Rhys factor, barrier and emission that go with it can't be trusted. The zero-phonon line doesn't depend on it.", "charge_before": 0, "captures": "electron", "zero_phonon_line_eV": 0.45, "relaxation_energy_eV": 0.12, "mean_phonon_energy_meV": 24, "huang_rhys_factor": null, "classical_barrier_to_nonradiative_capture_eV": null, "emission_peak_if_radiative_eV": null, "emission_width_at_300_K_eV": null}}, "bader_charges": {"method": "Bader's partition of r²SCAN's density in our DFT code, on VASP's structures and spins, in units of e. They are usually much smaller than formal charges.", "by_the_cell's_charge": {"0": {"guest": 1.09, "atom_that_it_replaces": 0.0, "nearest_neighbours": [{"element": "Ge", "count": 4, "mean_charge": -0.3, "in_the_perfect_crystal": 0.0}]}, "−1": {"guest": 0.99, "atom_that_it_replaces": 0.0, "nearest_neighbours": [{"element": "Ge", "count": 4, "mean_charge": -0.29, "in_the_perfect_crystal": 0.0}]}}}, "second_code": {"method": "Our DFT code repeated the stable states in r²SCAN as single points on VASP's structures and spins, with its own PAW files and its own energies of the elements. It then searched each for a lower electronic state, with the spin free and the atoms held. The structures, the band edges, any change in a larger supercell and any hydrogen-like estimate are taken from the first calculation, so those aren't checked.", "levels_above_valence_band": {"(0/−1)": {"VASP_eV": 0.31, "dft_eV": 0.3, "difference_as_percent_of_the_gap": -1.6}}, "formation_energy_from_the_elements_in_mid_gap": {"VASP_eV": 3.0, "dft_eV": 2.97, "difference_as_percent": -1.0}, "search_by_charge": {"0": "It found no state more than 0.05 eV lower.", "−1": "It found no state more than 0.05 eV lower."}}}, "HSE06": {"method": {"name": "HSE06 supercell at one k-point, with the atoms relaxed from where r²SCAN left them after a search in PBEsol, and from the structures that were supplied afterwards, and corrected for its size, with r²SCAN's changes of energy in a larger supercell of 128 atoms at four k-points", "program": "Our DFT code, after the semilocal runs in VASP 6.6.1, with our own scripts for the search, the relaxations and the size correction", "known_error": "As it's run here, against 33 measured levels of 4d and 5d metals on a site (21 in Si or Ge), this method was 0.12 eV off on average, or 10% of the gap (32% at worst), and mostly too high, where guessing mid-gap is 26% off. Any that it didn't find in the gap (6) count as at its edge. That passed our mark. For impurities of all sorts it missed our pass mark in Ge, since it lacked over a fifth of the levels and it often mistook the change from one guest to another: 30 levels were 24% of the gap off on average, and mostly too high. The tests of the method as it's run here weren't blind: the calculation, and our rules for which values count, were refined after results on those cases had been seen, though nothing was fitted to them."}, "values": {"host_band_gap_eV": 0.76, "stable_charges": [0, -1], "further_charges_may_be_stable": true, "transition_levels": [{"charges": "0/-1", "above_valence_band_eV": 0.34, "below_conduction_band_eV": 0.41}], "capture_of_a_carrier": {"check_of_the_relaxation_energy": {"method": "r²SCAN in VASP, on its own structures, corrected for each cell's size", "in_the_first_supercell_at_one_k_point_eV": 0.12, "in_128_atoms_with_four_k_points_eV": 0.05, "note": "If the defect's level is nearly degenerate, those four can hide a real Jahn–Teller distortion, and that cell's value may itself be too low."}, "doubt": "In r²SCAN a larger supercell with four k-points makes the relaxation energy 58% lower. If the defect's level is nearly degenerate, those four can hide a real Jahn–Teller distortion, and that cell's value may itself be too low. Neither cell's value is known to be right. This capture's own is the first cell's, so it and the distance, Huang–Rhys factor, barrier and emission that go with it can't be trusted. The zero-phonon line doesn't depend on it.", "charge_before": 0, "captures": "electron", "zero_phonon_line_eV": 0.41, "relaxation_energy_eV": 0.09, "mean_phonon_energy_meV": 22, "huang_rhys_factor": null, "classical_barrier_to_nonradiative_capture_eV": null, "emission_peak_if_radiative_eV": null, "emission_width_at_300_K_eV": null}}, "second_code": {"method": "For a random sample, VASP repeated this study in HSE06 with its own PAW files, from the same structures of r²SCAN's and those that were supplied, which it relaxed. It shares the host's gap, the step from the supercell's k-point to the valence-band top, the permittivity and r²SCAN's changes in a larger supercell. It tried only the spins that those structures had, and made no search for a lower state.", "levels_above_valence_band": {"(0/−1)": {"dft_eV": 0.34, "VASP_eV": 0.35, "difference_as_percent_of_the_gap": 0.7}}, "formation_energy_from_the_elements_in_mid_gap": {"dft_eV": 3.19, "VASP_eV": 3.18, "difference_as_percent": -0.4}}}, "DD-RSH-CAM": {"method": {"name": "DD-RSH-CAM supercell at one k-point, with the atoms relaxed from where r²SCAN left them after a search in PBEsol, and from the structures that were supplied afterwards, and corrected for its size, with r²SCAN's changes of energy in a larger supercell of 128 atoms at four k-points", "program": "Our DFT code, after the semilocal runs in VASP 6.6.1, with our own scripts for the search, the relaxations and the size correction", "known_error": "As it's run here, against 31 measured levels of 4d and 5d metals on a site (21 in Si or Ge), this method was 0.17 eV off on average, or 13% of the gap (32% at worst), and mostly too high, where guessing mid-gap is 25% off. Any that it didn't find in the gap (6) count as at its edge. That passed our mark. It gave no value for 2 more. For impurities of all sorts it missed our pass mark in Ge, since it lacked over a fifth of the levels and it often mistook the change from one guest to another: 30 levels were 23% of the gap off on average, and mostly too high. The tests of the method as it's run here weren't blind: the calculation, and our rules for which values count, were refined after results on those cases had been seen, though nothing was fitted to them."}, "values": {"host_band_gap_eV": 0.71, "stable_charges": [1, 0, -1], "further_charges_may_be_stable": true, "transition_levels": [{"charges": "+1/0", "above_valence_band_eV": 0.09, "below_conduction_band_eV": 0.63}, {"charges": "0/-1", "above_valence_band_eV": 0.28, "below_conduction_band_eV": 0.44}], "capture_of_a_carrier": {"check_of_the_relaxation_energy": {"method": "r²SCAN in VASP, on its own structures, corrected for each cell's size", "in_the_first_supercell_at_one_k_point_eV": 0.12, "in_128_atoms_with_four_k_points_eV": 0.05, "note": "If the defect's level is nearly degenerate, those four can hide a real Jahn–Teller distortion, and that cell's value may itself be too low."}, "doubt": "In r²SCAN a larger supercell with four k-points makes the relaxation energy 58% lower. If the defect's level is nearly degenerate, those four can hide a real Jahn–Teller distortion, and that cell's value may itself be too low. Neither cell's value is known to be right. This capture's own is the first cell's, so it and the distance, Huang–Rhys factor, barrier and emission that go with it can't be trusted. The zero-phonon line doesn't depend on it.", "charge_before": 0, "captures": "electron", "zero_phonon_line_eV": 0.44, "relaxation_energy_eV": 0.09, "mean_phonon_energy_meV": 22, "huang_rhys_factor": null, "classical_barrier_to_nonradiative_capture_eV": null, "emission_peak_if_radiative_eV": null, "emission_width_at_300_K_eV": null}}, "second_code": {"method": "For a random sample, VASP repeated this study in DD-RSH-CAM with its own PAW files, from the same structures of r²SCAN's and those that were supplied, which it relaxed. It shares the host's gap, the step from the supercell's k-point to the valence-band top, the permittivity and r²SCAN's changes in a larger supercell. It tried only the spins that those structures had, and made no search for a lower state.", "levels_above_valence_band": {"(0/−1)": {"dft_eV": 0.28, "VASP_eV": 0.28, "difference_as_percent_of_the_gap": 0.6}}, "differences": "The charges that come out stable in the supercell, before any doubt of them, are +1, 0, −1 in our DFT code, but 0, −1 in VASP."}}}, "agreement": "The functionals r²SCAN, HSE06 and DD-RSH-CAM agree that this defect can turn negative (an acceptor level), but not on whether it can also turn positive (a donor level): in r²SCAN and HSE06 it is stable at a charge of 0 and −1; in DD-RSH-CAM at +1, 0 and −1. A level counts here however deep it is, and needn't dope the crystal. Further charges may be stable in each. The one level that can be compared is (0/−1): r²SCAN, HSE06 and DD-RSH-CAM put it 41%, 45% and 39% of the way up their gaps, and differ by 6% of the gap. These results aren't independent: they share the structures that were supplied, the hybrids otherwise start from r²SCAN's structures and spins, or from each other's, and try no other charge, and r²SCAN takes HSE06's band edges. At a charge of +1 the two hybrids ended in different structures. Each tried the other's only where its notes say so.", "formation_energy_from_the_elements_in_mid_gap": {"about": "The guest comes from its element at 0 K, and any atom that it replaces returns to its own, so no compound limits their chemical potentials. The Fermi level is in the middle of HSE06's gap, and each method has its own lowest charge there. The elements have r²SCAN's structures and magnetic orders in each method, but for weak moments and moves worth under 0.05 eV, and any change that r²SCAN found in a larger supercell is added in each, unless the notes on HSE06 say otherwise. Unless it's noted otherwise, the r²SCAN and rev-vdW-DF2 values are VASP's, shifted by our DFT code's difference from it on single points in r²SCAN. The HSE06 value comes from the same code and supercells as its levels, with no dispersion forces. The rev-vdW-DF2 value comes from single points in VASP on r²SCAN's structures and spins, at each charge within 0.5 eV of the lowest in r²SCAN. HSE06's and rev-vdW-DF2's formation energies haven't been checked against measurements. The charge in mid-gap is −1 in r²SCAN, −1 in HSE06, 0 in rev-vdW-DF2. HSE06's value rests on elemental Ta, and a hybrid is poorly suited to a metal with partly filled d bands.", "r²SCAN": {"program": "VASP, shifted towards our DFT code", "charge": -1, "energy_eV": 2.97}, "HSE06": {"program": "our DFT code", "charge": -1, "energy_eV": 3.19, "by_charge_with_fermi_level_at_valence_band_top_eV": {"0": 3.23, "−1": 3.57}}, "rev-vdW-DF2": {"program": "VASP, shifted towards our DFT code", "charge": 0, "energy_eV": 3.3}, "agreement": {"on_the_sign": "they agree", "spread_eV": 0.33, "spread_as_percent_of_the_mean_size": 10}}, "explaining_quantities": {"about": "These are for the first supercell, and the charges that came out stable, except those whose energy is only an estimate. Each functional relaxes from the last one's structure, and stops once it's predicted to gain under 8 meV more (16 in r²SCAN, after its first step), so distances may be a few hundredths of an Å off its own minimum, or still the last one's. One k-point can split bonds that should be equal, by as much as 6% for a soft centre in a narrow gap, and so a splitting of that size doesn't show a real distortion. A guest's move off its site may be false too. Orbitals are Kohn–Sham ones at the supercell's one k-point, which misses the band edges, and count from that functional's own valence-band top with no correction for the cell's charge, so they aren't transition levels. The nearest atoms needn't all be bonded.", "host_band_edges_on_r²SCAN's_structure_with_the_mean_potentials_aligned": {"r²SCAN": {"valence_band_top_eV": 0.0, "conduction_band_bottom_eV": 0.39}, "HSE06": {"valence_band_top_eV": -0.14, "conduction_band_bottom_eV": 0.62}}, "host_static_permittivity_in_r²SCAN_principal_values": [17.6, 17.6, 17.6], "r²SCAN": {"moments_and_shares": "within VASP's atomic spheres", "nearest_atoms_of_the_replaced_atom_Å": {"Ge": [2.45, 2.45, 2.46, 2.46]}, "by_charge": {"0": {"nearest_atoms_Å": {"Ge": [2.52, 2.52, 2.54, 2.55]}, "guest_off_its_site_Å": 0.14, "largest_move_of_a_host_atom_Å": 0.15, "the_cell's_moment_μB": 1, "moment_on_the_guest_μB": 0.61, "highest_filled_orbital": {"eV": -0.2, "percent_on_the_guest": 65}, "lowest_empty_orbital": {"eV": 0.31, "percent_on_the_guest": 66}}, "-1": {"nearest_atoms_Å": {"Ge": [2.5, 2.51, 2.53, 2.53]}, "guest_off_its_site_Å": 0.06, "largest_move_of_a_host_atom_Å": 0.09, "the_cell's_moment_μB": 2, "moment_on_the_guest_μB": 1.08, "highest_filled_orbital": {"eV": 0.07, "percent_on_the_guest": 65}, "lowest_empty_orbital": {"eV": 0.95, "percent_on_the_guest": 18}}}}, "HSE06": {"moments_and_shares": "Hirshfeld's and Voronoi's, in our DFT code", "nearest_atoms_of_the_replaced_atom_Å": {"Ge": [2.45, 2.45, 2.46, 2.46]}, "by_charge": {"0": {"nearest_atoms_Å": {"Ge": [2.51, 2.52, 2.54, 2.55]}, "guest_off_its_site_Å": 0.16, "largest_move_of_a_host_atom_Å": 0.15, "the_cell's_moment_μB": 1, "moment_on_the_guest_μB": 0.76, "highest_filled_orbital": {"eV": -0.41, "percent_on_the_guest": 51}, "lowest_empty_orbital": {"eV": 0.74, "percent_on_the_guest": 50}}, "-1": {"no_atom_moved_in_this_functional": true, "nearest_atoms_Å": {"Ge": [2.5, 2.51, 2.53, 2.53]}, "guest_off_its_site_Å": 0.06, "largest_move_of_a_host_atom_Å": 0.09, "the_cell's_moment_μB": 2, "moment_on_the_guest_μB": 1.36, "highest_filled_orbital": {"eV": -0.03, "percent_on_the_guest": 52}, "lowest_empty_orbital": {"eV": 1.29, "percent_on_the_guest": 19}}}}, "DD-RSH-CAM": {"moments_and_shares": "Hirshfeld's and Voronoi's, in our DFT code", "nearest_atoms_of_the_replaced_atom_Å": {"Ge": [2.45, 2.45, 2.46, 2.46]}, "by_charge": {"+1": {"nearest_atoms_Å": {"Ge": [2.63, 2.63, 2.63, 2.64, 2.64, 2.64, 2.98, 3.01, 3.01]}, "guest_off_its_site_Å": 2.23, "largest_move_of_a_host_atom_Å": 0.66, "the_cell's_moment_μB": 0, "highest_filled_orbital": {"eV": -0.29, "percent_on_the_guest": 8}, "lowest_empty_orbital": {"eV": 0.39, "percent_on_the_guest": 26}}, "0": {"nearest_atoms_Å": {"Ge": [2.51, 2.51, 2.54, 2.55]}, "guest_off_its_site_Å": 0.19, "largest_move_of_a_host_atom_Å": 0.16, "the_cell's_moment_μB": 1, "moment_on_the_guest_μB": 0.76, "highest_filled_orbital": {"eV": -0.38, "percent_on_the_guest": 51}, "lowest_empty_orbital": {"eV": 0.59, "percent_on_the_guest": 50}}, "-1": {"nearest_atoms_Å": {"Ge": [2.49, 2.5, 2.51, 2.52]}, "guest_off_its_site_Å": 0.07, "largest_move_of_a_host_atom_Å": 0.08, "the_cell's_moment_μB": 2, "moment_on_the_guest_μB": 1.35, "highest_filled_orbital": {"eV": -0.06, "percent_on_the_guest": 51}, "lowest_empty_orbital": {"eV": 1.16, "percent_on_the_guest": 20}}}}}, "structure": {"host": {"relaxed_in": "r²SCAN", "relaxed_by": "our DFT code", "origin_choice": 2, "cell": {"a": 5.676}, "sites": [["Ge", "8a", 0.125, 0.125, 0.125]], "starting_structure": "a measured one from the Crystallography Open Database"}, "defect_in_r²SCAN": {"supercell_vectors_Å": [[8.515, -8.515, 0.0], [8.515, 0.0, 8.515], [0.0, -8.515, 8.515]], "the_16_nearest_atoms_from_the_guest_by_charge_Å": {"0": [["Ge", -1.47, 1.54, 1.34], ["Ge", 1.5, -1.51, 1.36], ["Ge", -1.39, -1.37, -1.63], ["Ge", 1.4, 1.39, -1.62], ["Ge", -2.83, 0.02, 2.72], ["Ge", 2.86, 0.01, 2.73], ["Ge", 0.02, -2.87, 2.75], ["Ge", -2.81, -2.82, -0.17], ["Ge", 0.02, 2.89, 2.74], ["Ge", 2.84, 2.85, -0.17], ["Ge", 2.86, -2.84, -0.16], ["Ge", -2.85, 2.88, -0.16], ["Ge", 0.03, -2.82, -2.99], ["Ge", 0.0, 2.84, -2.99], ["Ge", -2.84, 0.03, -3.0], ["Ge", 2.86, 0.01, -3.0]], "-1": [["Ge", -1.46, 1.47, 1.41], ["Ge", 1.46, -1.46, 1.42], ["Ge", -1.43, -1.43, -1.52], ["Ge", 1.44, 1.43, -1.51], ["Ge", -2.85, 0.01, 2.79], ["Ge", 2.86, 0.0, 2.79], ["Ge", 0.0, 2.86, 2.79], ["Ge", 0.01, -2.86, 2.8], ["Ge", 2.84, -2.84, -0.06], ["Ge", -2.84, -2.85, -0.1], ["Ge", -2.85, 2.84, -0.06], ["Ge", 2.86, 2.86, -0.1], ["Ge", 0.01, 2.84, -2.9], ["Ge", -0.01, -2.84, -2.91], ["Ge", -2.85, -0.01, -2.91], ["Ge", 2.85, 0.02, -2.91]]}}}, "notes": {"on all the methods": ["Charges from +1 to −3 were calculated, in a supercell of 54 atoms whose images lie 12.0 Å apart. There, at one mean-value k-point, away from Γ, VASP relaxed 73 defect structures with PBEsol, and then, with r²SCAN, the best at each charge that the defect held. A relaxation stops, often at its first step in the second functional, once it is predicted to gain under 4 meV more in the first or 8 meV in the second (16 after its first step), and that gain is counted. One that runs out of steps may have up to 50 meV left. The size correction (after Kumagai and Oba) uses a static permittivity of 17.6. Across a direct gap of only 0.35 eV that permittivity may be too large, and so the correction too small. Of the structures in PBEsol, 48 began from random distortions, at charges of +1, 0, −1 and −2, and two of these came to no usable end. Where PBEsol left other forms near the best there, the lowest few were relaxed in r²SCAN too. Of the forms from PBEsol, the best with the guest on its site was also relaxed in r²SCAN, however high it lay, at +1, 0, −1, −2 and −3. That stage lowered the first supercell's own state by 0.14 eV at +1, 0.32 eV at 0 and 0.64 eV at −1. Since the first supercell's size can decide between close structures, three more of them, at charges of 0, −1 and −2, were relaxed in r²SCAN in a larger one too. No clearly lower state came of that. After all that, one more structure was supplied, since other runs of ours suggested a lower state or a further stable charge. At +1 there was one from an earlier pass of this study, which the present one had replaced or dropped. That one was relaxed in r²SCAN in the first supercell and, if it was sound there, in the larger one, which decides. At +1 it gave no clearly lower state that is counted in r²SCAN.", "Only the nearest neighbours are listed, so longer bonds may be left out.", "Every value leaves out spin–orbit coupling, which in r²SCAN narrows the host's gap by 0.09 eV (26%). It is strong in the 5d shell of Ta, so any level or spin that involves that shell is less sure.", "The host was relaxed with its symmetry kept. On a coarser k-mesh that both codes took, VASP's gap with the supercell's PAW files differs from our DFT code's in HSE06 by −0.033 eV (−4.3%), and in DD-RSH-CAM by −0.028 eV (−4.0%).", "DD-RSH-CAM's share of exact exchange comes from the electronic permittivity in r²SCAN, and wasn't made self-consistent. Fitted to the screening in the random-phase approximation on r²SCAN's bands, its inverse range is 1.20 Å⁻¹.", "On r²SCAN's lattice Ge's conduction-band bottom lies at Γ in r²SCAN, and in HSE06 the valleys at Γ and L are level to within 0.01 eV. A shallow donor's estimate takes the mass at Γ, which is much lighter, so it is too shallow.", "The search can still miss a lower structure. In 91 settled defects of a random sample, twelve further random starting structures at each charge that they held lowered the least energy at some Fermi level by over 0.1 eV in 11, in r²SCAN's first supercell. The median of those falls was 0.4 eV (17% of the gap), and the largest 1.9 eV. Counting unstable charges too, 27 of 424 states fell by over 0.1 eV. This record's values include no such further random structures.", "At a charge of +1 and 0, the search's last stage replaced its earlier state, for a gain of under 0.5 eV. That earlier state could still be the lower in a larger supercell or a hybrid.", "To scale any error here, 0.1 eV is 13% of this crystal's gap in HSE06. The tests and other runs of ours that the methods' notes cite mostly used earlier builds of the programs."], "on r²SCAN": ["Aligned by the mean electrostatic potential, HSE06's valence-band top lies 0.14 eV below r²SCAN's, and its conduction-band bottom 0.23 eV above r²SCAN's, whose gap is 0.39 eV with the supercell's settings. Unless it is said below, a deep level stays put while those edges move, so its depth changes by that edge's shift.", "With r²SCAN, VASP also relaxed the states that are stable or nearly so in a larger supercell, of 128 atoms whose images lie 16.1 Å apart, and corrected them likewise. That changed their energies by +0.06 eV at +1, +0.06 eV at 0, −0.02 eV at −1 and +0.15 eV at −2. In that cell they and the perfect crystal were last relaxed with four k-points in place of one, which by itself changed their energies by up to 0.06 eV. The results include those changes, while the structures and the relaxation that follows a capture are the first cell's. Any other charge takes the change of the nearest one that was repeated. Counting from the valence-band top, the first cell alone gave (0/−1) at 0.39 eV.", "No positive state was found to be stable in the gap (though the crossing (+1/0) lies only 0.05 eV inside the valence band).", "At a charge of 0, with one unpaired electron and 80% of the atoms' spin on one Ta, it has 4 Ge at 2.52 to 2.55 Å, where Ge had 4 Ge at 2.46 Å. At a charge of −1, with two unpaired electrons and 80% of the atoms' spin on one Ta, it has 4 Ge at 2.50 to 2.53 Å, where Ge had 4 Ge at 2.46 Å.", "At a charge of 0 the defect can capture an electron from the conduction-band bottom, which frees 0.45 eV. The atoms then move, by 2.0 amu^½ Å in mass-weighted distance, and give 0.12 eV to phonons. By the forces that set off that motion, the phonons' mean energy is 24 meV. Any error in HSE06's gap passes into these energies. This isn't the light of a transition within Ta's own d or f shells, which wasn't calculated. In our tests of an earlier version of this method in GaN, emission peaks were 0.15 to 0.9 eV too low, or 4 to 26% of its gap. In r²SCAN a larger supercell with four k-points makes the relaxation energy 58% lower. If the defect's level is nearly degenerate, those four can hide a real Jahn–Teller distortion, and that cell's value may itself be too low. Neither cell's value is known to be right. This capture's own is the first cell's, so it and the distance, Huang–Rhys factor, barrier and emission that go with it can't be trusted. The zero-phonon line doesn't depend on it.", "Where Ta has a partly filled d or f shell, its levels are less sure, since r²SCAN misplaces such a shell.", "These numbers aren't settled, and are only for information. With the Fermi level at the valence-band top, the formation energy came out at 6.87 eV at a charge of −3.", "The chemical potentials rest on energies at 0 K in r²SCAN, by our DFT code, of the elements, the host and any competing phases, each relaxed within its symmetry and searched for lower magnetic states in small cells. Those phases were picked from lists of known and predicted crystals by earlier calculations and learned potentials' estimates, so one may have been missed. Unmeasured cells that seem to be only the host with a little of the guest weren't counted."], "on HSE06": ["Our DFT code then relaxed the perfect cell and six of the defect's structures in HSE06, on the same lattice. The perfect cell's atoms hardly moved. The valence-band top is the perfect cell's highest level, moved by HSE06's step from its k-point to the true top, and the gap of 0.8 eV is HSE06's by our DFT code.", "At each structure's end our DFT code searched for a lower electronic state, with the net spin free. The atoms were held in that search, so it can miss a state that is lower only once they have moved. For the states that count it found none more than 0.03 eV lower.", "Last, this hybrid relaxed the defect straight from each supplied structure. At +1 that gave no clearly lower state that is counted.", "With r²SCAN, VASP also relaxed the states that are stable or nearly so in a larger supercell, of 128 atoms whose images lie 16.1 Å apart, and corrected them likewise. That changed their energies by +0.06 eV at +1, +0.06 eV at 0, −0.02 eV at −1 and +0.15 eV at −2. In that cell they and the perfect crystal were last relaxed with four k-points in place of one, which by itself changed their energies by up to 0.06 eV. HSE06 wasn't run in that cell, and its energies at those charges are given the same changes. Any other charge takes the change of the nearest one that was repeated.", "As the Fermi level rises through the gap, the defect's charge goes from 0 to −1. (0/−1) lies 0.34 eV above the valence-band top and 0.41 eV below the conduction-band bottom. No positive state was found to be stable in the gap (though the crossing (+1/0) lies only 0.09 eV inside the valence band).", "Counting from the valence-band top, the study from r²SCAN's energies, in the same gap, has (0/−1) at 0.31 eV.", "At a charge of 0, with one unpaired electron and 75% of the atoms' spin on one Ta, it has 4 Ge at 2.51 to 2.55 Å, where Ge had 4 Ge at 2.46 Å. At a charge of −1, with two unpaired electrons and 68% of the atoms' spin on one Ta, it has 4 Ge at 2.50 to 2.53 Å, where Ge had 4 Ge at 2.46 Å.", "The defect's own relaxation in HSE06 gained 0.01 eV at +1, 0.01 eV at 0, 0.00 eV at −1, 0.02 eV at −2 and 0.01 eV at −3.", "At a charge of 0 the defect can capture an electron from the conduction-band bottom, which frees 0.41 eV. The atoms then move, by 2.2 amu^½ Å in mass-weighted distance, and give 0.09 eV to phonons. By the forces that set off that motion, the phonons' mean energy is 22 meV. Any error in HSE06's gap passes into these energies. This isn't the light of a transition within Ta's own d or f shells, which wasn't calculated. This hybrid's light, as it's calculated here, wasn't checked against measurement. In r²SCAN a larger supercell with four k-points makes the relaxation energy 58% lower. If the defect's level is nearly degenerate, those four can hide a real Jahn–Teller distortion, and that cell's value may itself be too low. Neither cell's value is known to be right. This capture's own is the first cell's, so it and the distance, Huang–Rhys factor, barrier and emission that go with it can't be trusted. The zero-phonon line doesn't depend on it.", "Where Ta has a partly filled d or f shell, its levels are less sure, since its starting structures and spins come mostly from semilocal functionals, and a hybrid too can misplace such a shell."], "on DD-RSH-CAM": ["Our DFT code then relaxed the perfect cell and six of the defect's structures in DD-RSH-CAM, on the same lattice. The perfect cell's atoms hardly moved. The valence-band top is the perfect cell's highest level, moved by DD-RSH-CAM's step from its k-point to the true top, and the gap of 0.7 eV is DD-RSH-CAM's by our DFT code. DD-RSH-CAM's share of exact exchange falls from 100% at short range to 6% at long range, which is the inverse of the crystal's electronic permittivity, and is half way between at 0.4 Å.", "At each structure's end our DFT code searched for a lower electronic state, with the net spin free. The atoms were held in that search, so it can miss a state that is lower only once they have moved. For the states that count it found none more than 0.03 eV lower.", "Last, this hybrid relaxed the defect straight from each supplied structure. At +1 that gave the state that counts, whose gain on relaxing is from there.", "With r²SCAN, VASP also relaxed the states that are stable or nearly so in a larger supercell, of 128 atoms whose images lie 16.1 Å apart, and corrected them likewise. That changed their energies by +0.06 eV at +1, +0.06 eV at 0, −0.02 eV at −1 and +0.15 eV at −2. In that cell they and the perfect crystal were last relaxed with four k-points in place of one, which by itself changed their energies by up to 0.06 eV. DD-RSH-CAM wasn't run in that cell, and its energies at those charges are given the same changes. Any other charge takes the change of the nearest one that was repeated. But the hybrid's state takes +0.15 eV at +1 instead, which is r²SCAN's change for another of its structures or spins.", "As the Fermi level rises through the gap, the defect's charge goes from +1 to 0, then −1. (+1/0) lies 0.09 eV above the valence-band top and 0.63 eV below the conduction-band bottom. (0/−1) lies 0.28 eV above the valence-band top and 0.44 eV below the conduction-band bottom.", "Counting from the valence-band top, the study from r²SCAN's energies, in HSE06's gap of 0.8 eV, has (0/−1) at 0.31 eV. That puts (0/−1) 0.45 eV below HSE06's conduction-band bottom.", "At a charge of +1, it has 9 Ge at 2.63 to 3.01 Å, where Ge had 4 Ge at 2.46 Å (of which 1 Ge is now 4.30 Å away), and lies 2.2 Å off the site. At a charge of 0, with one unpaired electron and 74% of the atoms' spin on one Ta, it has 4 Ge at 2.51 to 2.55 Å, where Ge had 4 Ge at 2.46 Å. At a charge of −1, with two unpaired electrons and 67% of the atoms' spin on one Ta, it has 4 Ge at 2.49 to 2.52 Å, where Ge had 4 Ge at 2.46 Å.", "At a charge of −3 it can rearrange, but the best such structure that was found misses being stable by 0.71 eV where it comes nearest: it has 9 Ge at 2.51 to 2.92 Å, where Ge had 4 Ge at 2.46 Å (of which 1 Ge is now 4.20 Å away), and lies 2.4 Å off the site, and 3 Ge atoms have moved 0.6 to 0.7 Å towards the defect's site.", "The defect's own relaxation in DD-RSH-CAM gained 0.00 eV at +1, 0.01 eV at 0, 0.00 eV at −1, 0.03 eV at −2 and 0.03 eV at −3.", "At a charge of 0 the defect can capture an electron from the conduction-band bottom, which frees 0.44 eV. The atoms then move, by 2.3 amu^½ Å in mass-weighted distance, and give 0.09 eV to phonons. By the forces that set off that motion, the phonons' mean energy is 22 meV. Any error in DD-RSH-CAM's gap passes into these energies. This isn't the light of a transition within Ta's own d or f shells, which wasn't calculated. This hybrid's light, as it's calculated here, wasn't checked against measurement. In r²SCAN a larger supercell with four k-points makes the relaxation energy 58% lower. If the defect's level is nearly degenerate, those four can hide a real Jahn–Teller distortion, and that cell's value may itself be too low. Neither cell's value is known to be right. This capture's own is the first cell's, so it and the distance, Huang–Rhys factor, barrier and emission that go with it can't be trusted. The zero-phonon line doesn't depend on it.", "Where Ta has a partly filled d or f shell, its levels are less sure, since its starting structures and spins come mostly from semilocal functionals, and a hybrid too can misplace such a shell.", "The charge 0 is stable by only 0.10 eV, which is within this method's error, so it may not be stable at all. The level (+1/0) lies so near the valence-band top that the charge +1 may not be stable.", "At a charge of +1 it has moved so far that it is really an interstitial beside a vacancy."]}, "run_times": ["HSE06 single point, with a search for lower states, in our DFT code, 2 runs (54 atoms): 136 to 537 s each on 8 vCPUs (AMD EPYC, Intel Xeon).", "HSE06 relaxation, with a search for lower states, in our DFT code, 5 runs (54 atoms): 59 to 1,322 s each on 8 vCPUs (AMD EPYC, Intel Xeon).", "HSE06 band edges of the host in our DFT code (2 atoms): 6 s on 16 vCPUs (AMD EPYC).", "HSE06 relaxation, with a search for lower states, in our DFT code, 2 runs (54 atoms): 21 to 24 s each on one H200.", "DD-RSH-CAM single point, with a search for lower states, in our DFT code, 2 runs (54 atoms): 165 to 476 s each on 8 vCPUs (AMD EPYC, Intel Xeon).", "DD-RSH-CAM relaxation, with a search for lower states, in our DFT code, 5 runs (54 atoms): 87 to 1,227 s each on 8 vCPUs (AMD EPYC, Intel Xeon).", "DD-RSH-CAM band edges of the host in our DFT code (2 atoms): 5 s on 16 vCPUs (AMD EPYC).", "DD-RSH-CAM relaxation, with a search for lower states, in our DFT code (54 atoms): 26 s on one H200.", "DD-RSH-CAM relaxation, with a search for lower states, in our DFT code (54 atoms): 30 s on one H100.", "HSE06 single point of a reference in our DFT code, 2 runs (1 to 2 atoms): 13 to 16 s each on 8 vCPUs (AMD EPYC).", "r²SCAN single point, with a search for lower states, in our DFT code, 3 runs (54 atoms): 27 to 186 s each on 8 vCPUs (AMD EPYC, Intel Xeon).", "r²SCAN single point of a reference in our DFT code, 2 runs (1 to 2 atoms): 4 to 5 s each on 8 vCPUs (AMD EPYC, Intel Xeon)."]}